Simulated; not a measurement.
{"formula": "CaPd2F11", "space_group": "I4/mcm", "property": "a calculation that gave no result", "of": {"calculation": "the phonons' Boltzmann equation", "settings": {"functional": "r2SCAN", "temperature": 300, "grain": 100}}, "method": {"name": "the phonons' Boltzmann equation, for the crystal as relaxed in r²SCAN", "program": "dft"}, "notes": ["The remaining notes are on the crystal's structure and ground state.", "Without a U, r²SCAN can turn an insulating oxide or halide with moments into a metal.", "r²SCAN can give a metal moments that are too large, or that the real one lacks, and can choose the wrong order."], "caution": "The crystal's structure or ground state is in some doubt; see the notes after the results.", "structure": {"cell": {"a": 8.757, "c": 10.24}, "sites": [["Ca", "4a", 0, 0, 0.25], ["Pd", "8h", 0.162, 0.662, 0], ["F", "4d", 0, 0.5, 0], ["F", "8h", 0.309, 0.809, 0], ["F", "32m", 0.0568, 0.2261, 0.3692]], "relaxed_in": "r²SCAN", "starting_structure": "a calculated one from the Alexandria database"}, "ground_state": {"method": "r²SCAN", "program": "dft", "energy_above_hull_meV_per_atom": 31, "magnetic_order": "ferromagnetic", "kind_of_order_is_decided_in_this_method": false}, "notes_on_the_results": {"notes": ["The conductivity isn't settled, since in 1 of the first 2 pairs of displaced supercells the electrons settled with other magnetic moments than the crystal's at rest. The supercells have other k-points and another smearing than the ground state, which can change a metal's moments too.", "The remaining notes are on the crystal's structure and ground state.", "The magnetic order is undecided, since the lowest states are too close to rank with confidence.", "The ground state's Fermi level lies about 0.2 eV below a gap of about 1.6 eV, with 2 holes between them for every 28 atoms."]}, "run_times": {"this_calculation": ["Drawing of randomly displaced supercells: 2 s on 4 vCPUs (AMD EPYC).", "r²SCAN single point, 4 runs (spin-polarised): from 47 s (84 atoms, 18 k-points) to 2.5 min (140 atoms, 12 k-points) on 16 vCPUs (AMD EPYC), summing to 7.0 min.", "Together these used 1.9 vCPU-hours."]}}